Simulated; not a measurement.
{"formula": "IrPtGe2", "space_group": "Pmn2_1", "property": "relaxed structure and formation energy", "method": {"name": "r²SCAN", "program": "our DFT code", "known_error": "On alloys and other crystals with few anions or none in our tests, it missed measured formation enthalpies by 0.05 eV per atom and volumes by 1.5% on average. Its competing phases and elements may have used any of our builds. Put on one zero, their energies agreed within 0.13 meV per atom in nine of ten, but about one magnetic run in fifty ended in another state."}, "notes": ["A learned potential took the relaxation's first steps, and DFT finished it. No distortion of lower symmetry was looked for, except any that an order of spins or orbitals brings, so the crystal may be unstable against one.", "The values with spin–orbit coupling rest on a further run, with no atom moved. All the others leave it out. In our tests on six compounds, our DFT code and VASP differed by 0.01 eV per atom on average in the coupling's effect on the formation energy.", "The hull is built from a list of measured and predicted phases of these elements, in the same method. Most of those were relaxed by a learned potential and then loosely by DFT, which in a few left the potential's cell as it was.", "In our tests the cohesive energies of 22 transition metals missed by 0.4 eV per atom on average, and a compound carries its elements' errors in proportion.", "The states at the Fermi level are averaged over about 0.1 eV.", "A label such as Ge1 counts that element's sites, in the structure's order.", "The formation energy is relative to fcc Ir, fcc Pt and diamond Ge."], "values": {"formation_energy_eV_per_atom": -0.45, "energy_above_hull_meV_per_atom": 7, "cohesive_energy_eV_per_atom": 5.59, "band_gap_eV": 0.0, "states_at_fermi_level_per_eV_per_atom": 0.14, "unenhanced_sommerfeld_coefficient_mJ_per_K2_per_mol_of_atoms": 0.33, "density_g_per_cm3": 13.9, "volume_Å3_per_atom": 15.91, "magnetic_order": "none", "formation_energy_with_spin_orbit_eV_per_atom": -0.421, "band_gap_with_spin_orbit_eV": 0.0, "states_at_fermi_level_with_spin_orbit_per_eV_per_atom": 0.15, "dimensions_of_bonding": 3, "is_polar": true, "nearest_neighbours_Å": {"Pt–Ge": 2.46, "Ir–Ge": 2.48}, "neighbours": {"Ir": "6 Ge at 2.48 to 2.63 Å and 4 Pt (1 at 2.83, 1 at 2.85 and 2 at 3.11 Å)", "Pt": "6 Ge at 2.46 to 2.64 Å and 4 Ir (1 at 2.83, 1 at 2.85 and 2 at 3.11 Å)", "Ge1": "3 Pt (1 at 2.46 and 2 at 2.52 Å), 3 Ir (1 at 2.60 and 2 at 2.63 Å) and 2 Ge at 2.97 Å", "Ge2": "3 Ir (2 at 2.48 and 1 at 2.49 Å), 3 Pt (1 at 2.61 and 2 at 2.64 Å) and 2 Ge at 2.97 Å"}, "shortest_distances_of_other_pairs_Å": {"Ir–Ir": 3.68, "Pt–Pt": 3.68}, "lowest_mixture_of_other_formulas": [{"formula": "Ir3PtGe4", "space_group": "Pm", "share_of_atoms": 0.5, "formation_energy_eV_per_atom": -0.403, "structure_is_from": "OQMD"}, {"formula": "IrPt3Ge4", "space_group": "Pm", "share_of_atoms": 0.5, "formation_energy_eV_per_atom": -0.461, "structure_is_from": "OQMD"}], "energy_above_that_mixture_meV_per_atom": -18}, "structure": {"cell": {"a": 3.678, "b": 5.551, "c": 6.234}, "sites": [["Ir", "2a", 0, 0.2473, 0], ["Pt", "2a", 0, 0.7493, 0.0967], ["Ge", "2a", 0, 0.4415, 0.3797], ["Ge", "2a", 0, 0.9355, 0.7126]], "relaxed_in": "r²SCAN", "before_relaxation": {"source": "a calculated one from the Open Quantum Materials Database", "space_group": "Pmn2_1", "cell": {"a": 3.661, "b": 5.609, "c": 6.321}, "sites": [["Ir", "2a", 0, 0.2494, 0], ["Pt", "2a", 0, 0.7521, 0.0987], ["Ge", "2a", 0, 0.4419, 0.3793], ["Ge", "2a", 0, 0.9336, 0.7154]]}}, "notes_on_the_results": {"notes": ["The crystal lies 7 meV per atom above another structure of this formula, one from OQMD in space group Pmc2_1. That structure has a formation energy of −0.457 eV per atom and 15.9 Å³ per atom, and is listed with 8 atoms in its primitive cell. On its own mesh of k-points, that structure's gap is zero in r²SCAN.", "No lower state came from starting with parallel spins."]}, "run_times": {"relaxation_and_ground_state": ["The learned potential PET-MAD, first guess at the structure, which DFT may not use (8 atoms): 10 s on 4 vCPUs (Intel Xeon).", "Our DFT code, r²SCAN single point, 5 runs (8 atoms): from 13 s (240 k-points, light settings) to 35 s (700 k-points) on 4 vCPUs, summing to 1.8 min.", "Our DFT code, r²SCAN relaxation (8 atoms, 280 k-points, 6 steps): 9 s on 16 vCPUs (AMD EPYC).", "Our DFT code, r²SCAN single point with band energies (8 atoms, 360 k-points, bands at 300 k-points): 10 s on 16 vCPUs (AMD EPYC).", "Our DFT code, r²SCAN single point with density of states (8 atoms, 192 k-points, 1,536-point k-mesh for the density of states): 21 s on 16 vCPUs (Intel Xeon).", "Our DFT code, r²SCAN+SOC single point with density of states (8 atoms, 192 k-points, 1,536-point k-mesh for the density of states): 41 s on 16 vCPUs (AMD EPYC).", "Together these used 29 vCPU-minutes."]}}